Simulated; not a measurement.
{"formula": "DyVO4", "space_group": "I4_1/amd", "property": "a calculation that gave no result", "of": "the paramagnet's gap, local moments and mass enhancement, from its d electrons' repulsion", "method": {"name": "DFT+DMFT, starting from the crystal as relaxed in r²SCAN", "program": "Quantum ESPRESSO 7.5", "settings": {"double_counting": "following", "kelvin": 600, "anion_u": true}, "in_general": "Dynamical mean-field theory solves open d shells' density–density repulsion by quantum Monte Carlo, without magnetic order, spin–orbit coupling or correlations between atoms. It starts from DFT, with a fixed U lowering anions' p levels. U is from linear response (±0.5 eV), and J 70% of the atom's. Gaps are mostly within 1 eV of measurement (Fe₂O₃'s is nearly doubled), γ within about threefold. Some Mott insulators stay metallic. Its bands are r²SCAN's, or PBEsol's if that loop fails, lets a d count run away or loses a high spin. In our tests its gaps on r²SCAN's and PBEsol's bands differed by up to about 0.8 eV, either way. On r²SCAN's its γ was lower in 9 of 10 metals, typically by 15%, and so further below measurement in 8. On r²SCAN's bands over a third of the high-spin oxides of Mn, Fe and Co didn't settle, and so got no values. On PBEsol's, the fluoride MnF₂'s gap is 2 to 4 eV too narrow. Quantum ESPRESSO gives the bands and U. TRIQS gives the orbitals and lattice sums, and w2dynamics the Monte Carlo, which TRIQS repeats. Our own scripts run the loop, fit the self-energy, and derive gaps, masses and γ.", "caveats": ["Our PAW files hold the 4f electrons of Dy in the core, as those of a trivalent ion, so its 4f moments and levels are left out unless a method treats that shell by name."]}, "notes": ["Its times may leave out other runs that it had begun."], "structure": {"origin_choice": 2, "cell": {"a": 7.121, "c": 6.269}, "sites": [["Dy", "4a", 0, 0.75, 0.125], ["V", "4b", 0, 0.25, 0.375], ["O", "16h", 0, 0.066, 0.2007]], "relaxed_in": "r²SCAN", "starting_structure": "a measured one from the Crystallography Open Database"}, "notes_on_the_results": {"notes": ["In PBEsol without spin, the d shell of V has under 0.25 states in the nearest 1.5 eV of the filled bands or of the empty ones. That is this method's cut-off, so it finds no open shell to correlate."]}, "run_times": {"this_calculation": ["Quantum ESPRESSO, PBEsol ground state with its orbital projections (12 atoms): 20 s on 16 vCPUs (AMD EPYC)."]}}